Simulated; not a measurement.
{"formula": "Ag3PdF7", "space_group": "Cm", "property": "dielectric response", "method": {"name": "r²SCAN perturbation theory, at 0 K", "program": "dft", "known_error": "In our tests against measurements, in r²SCAN, electronic permittivities over 5, in transition metals' compounds, were typically 16% too high (12 crystals), and static ones under 20 in those compounds were 13% off (10, mostly measured at room temperature)."}, "notes": ["In our tests on crystals that have gaps under 1.5 eV and no Pb or Bi, the electronic permittivity was up to 40% off.", "The indices and the reflectance, at normal incidence, hold well below the gap and above the vibrations, and the polarisability is by Clausius and Mossotti's relation. A single permittivity is a mean over directions, and the single index and the reflectance follow from the mean electronic permittivity. The principal indices are listed lowest first, and the birefringence is their spread.", "Tensors have x along a and y in the plane of a and b, and a Born tensor is that of the atom at its site's listed position, with a row for each direction of the field. An element's sites are numbered in the structure's order.", "The listed frequencies are harmonic, at Γ and transverse, with each degenerate set given once. Stability away from Γ wasn't calculated.", "The static permittivity is for a cell that keeps its shape, so it leaves out any part from a piezoelectric strain.", "The remaining notes are on the crystal's structure and ground state.", "r²SCAN puts Cu's and Ag's filled d levels too high, so such a compound's gap is typically 1 to 2 eV too narrow, and can close."], "caution": "Some of these results are doubtful; see the notes after them.", "values": {"static_permittivity": 11.0, "electronic_permittivity": 6.32, "ionic_permittivity": 4.64, "refractive_index": 2.51, "principal_refractive_indices": [2.122, 2.179, 3.115], "birefringence": 0.993, "reflectance_below_the_gap": 0.186, "electronic_polarisability_Å3_per_formula_unit": 23.6, "static_permittivity_tensor": [[10.2, 0, 2.2], [0, 12.3, 0], [2.2, 0, 10.5]], "electronic_permittivity_tensor": [[7.39, 0, 2.47], [0, 4.5, 0], [2.47, 0, 7.06]], "born_charges_e": [{"site": "Ag1", "mean": 1.38, "tensor": [[1.32, 0, -0.11], [0, 1.45, 0], [-0.13, 0, 1.37]]}, {"site": "Ag2", "mean": 1.05, "tensor": [[0.79, 0.21, -0.2], [0.15, 1.16, -0.1], [-0.64, -0.26, 1.2]]}, {"site": "Pd", "mean": 2.65, "tensor": [[1.77, 0, -0.32], [0, 3.12, 0], [-0.62, 0, 3.06]]}, {"site": "F1", "mean": -0.83, "tensor": [[-0.86, 0, 0.63], [0, -0.72, 0], [0.66, 0, -0.9]]}, {"site": "F2", "mean": -1.12, "tensor": [[-1.8, 0, 0.87], [0, -0.63, 0], [0.31, 0, -0.93]]}, {"site": "F3", "mean": -1.0, "tensor": [[-1.03, 0, 0.08], [0, -0.74, 0], [0.17, 0, -1.22]]}, {"site": "F4", "mean": -0.96, "tensor": [[-0.42, 0.76, -0.37], [-0.05, -1.34, 0.57], [0.05, 1.21, -1.11]]}, {"site": "F5", "mean": -0.64, "tensor": [[-0.07, 0.45, -0.01], [-0.11, -1.06, 0.37], [0.4, 0.82, -0.77]]}], "infrared_active_frequencies_cm-1": [38, 60, 66, 73, 74, 95, 98, 101, 111, 119, 137, 139, 156, 203, 210, 211, 226, 234, 237, 252, 274, 281, 326, 332, 451, 470, 473, 539, 547, 553], "permittivity_that_each_adds": [1.48, 0.43, 0.07, 0.02, 0.14, 0.58, 0.18, 0.21, 0.1, 0.19, 0.01, 0.1, 0.03, 0.04, 0.06, 0.04, 0.02, 0.0, 0.0, 0.16, 0.06, 0.13, 0.01, 0.12, 0.04, 0.01, 0.02, 0.12, 0.11, 0.15], "other_optical_frequencies_cm-1": [], "highest_polar_longitudinal_frequency_cm-1": 578}, "structure": {"cell": {"a": 7.78, "b": 7.771, "c": 5.798, "beta": 118.3}, "sites": [["Ag", "2a", 0, 0, 0], ["Ag", "4b", 0.0012, 0.2366, 0.406], ["Pd", "2a", 0.4944, 0, -0.0852], ["F", "2a", 0.3564, 0, 0.1218], ["F", "2a", 0.6437, 0, 0.7268], ["F", "2a", 0.98, 0, 0.602], ["F", "4b", 0.1586, 0.3161, 0.1444], ["F", "4b", 0.3318, 0.1788, 0.6825]], "relaxed_in": "r²SCAN", "starting_structure": "a calculated one from the Alexandria database"}, "ground_state": {"method": "r²SCAN", "program": "dft", "energy_above_hull_meV_per_atom": 29, "magnetic_order": "none"}, "notes_on_the_results": {"notes": ["The least direct gap is only 0.85 eV in r²SCAN, whose gaps are usually too narrow, so the electronic permittivity and the figures that grow with it may be too large. In our tests r²SCAN's ε∞ was 7% above measurement in GaAs, but 29% in Cu₂O, whose band edge has d states.", "Of the 4.64 that the ions add to the mean permittivity, 1.48 comes from the vibration at 38 cm⁻¹ (kinetic energy 69% Ag and 28% F), 0.58 from that at 95 cm⁻¹ (46% Ag, 38% F and 16% Pd) and 0.43 from that at 60 cm⁻¹ (62% Ag and 36% F). The polar vibrations' mean frequency, weighted by what each adds and taken over inverse squares, is 59 cm⁻¹.", "The lowest optical vibration's kinetic energy is 69% Ag and 28% F, and the highest one's 71% F and 29% Pd.", "The remaining notes are on the crystal's structure and ground state.", "The crystal's relaxation moved far from the starting structure."]}, "run_times": {"this_property": ["r²SCAN DFPT Γ-point phonons, permittivity and Born charges with their ground state (11 atoms, 144 k-points, further k-points of its own for the field's response): 2.1 min on 16 vCPUs (Intel Xeon).", "r²SCAN DFPT Γ-point phonons with their ground state (11 atoms, 567 k-points): 4.0 min on 16 vCPUs (Intel Xeon).", "Together these used 97 vCPU-minutes."]}}